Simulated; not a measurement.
{"material": "amorphous Sb₁₄Ga₈Se₇₈", "family": "chalcogenide glasses", "design": {"Ge": 0, "As": 0, "Sb": 14, "Si": 0, "Ga": 8, "chalcogens": {"Se": 100}}, "nominal_atomic_percent": {"Sb": 14, "Ga": 8, "Se": 78.0}, "method": "One small cell of this glass, which a learned potential quenched from the melt. r²SCAN-D3 in the DFT code relaxed the atoms without spin, in a cell whose volume the potential had set, and HSE06 was run on the result. A gap lies between a cell's highest filled and lowest empty levels at Γ. The gap without tail states leaves about four orbitals per hundred atoms out of each band. The formation energy is from the elements' crystals, with no correction. The quench is many orders of magnitude faster than any real melt's, and the glass has no hydrogen or pores, so a deposited film may be denser or lighter. This composition may crystallise or unmix when it is really melted. In tests r²SCAN-D3 lowered the potential's resting cells by 20 to 75 meV/atom, so the potential's structures are approximate. No glass with Sb and without Ge was compared with measurements. In such selenides this potential has given Sb four Se at 2.72 Å, where measured Ge–Ga–Sb–Se glasses have three at 2.58 Å, so this network may be its artefact.", "check_against_measurements": "None of these values has been checked against measurements.", "atoms_in_the_cell": {"Ga": 7, "Sb": 11, "Se": 63}, "shows_crystalline_order": false, "formation_energy_ev_per_atom": -0.137, "relaxation": {"converged": true, "steps": 32, "energy_change_ev": -5.719, "largest_force_left_ev_per_angstrom": 0.045}, "structure_from_the_learned_potential": {"cubic_cell_side_angstrom": 13.418, "positions_angstrom": {"Ga": [[0.483, 1.364, 6.551], [0.334, 1.801, 2.812], [13.347, 4.612, 5.029], [3.319, 2.977, 4.865], [10.383, 1.519, 2.228], [10.99, 0.464, 12.312], [7.481, 0.417, 0.467]], "Sb": [[4.703, 2.757, 12.707], [4.194, 5.898, 2.434], [11.119, 8.127, 4.106], [3.425, 7.014, 12.429], [1.083, 12.691, 13.174], [3.489, 8.189, 7.037], [3.94, 10.408, 4.159], [13.241, 12.65, 9.324], [1.429, 4.261, 8.773], [2.866, 10.091, 10.432], [8.147, 1.506, 4.838]], "Se": [[8.84, 13.075, 2.264], [1.911, 1.004, 4.552], [0.896, 8.047, 10.799], [4.167, 3.309, 2.65], [12.021, 12.058, 0.01], [9.282, 6.864, 12.775], [2.005, 1.695, 8.384], [12.59, 12.809, 6.851], [3.882, 4.95, 9.521], [5.117, 3.063, 10.108], [12.867, 6.894, 5.708], [2.46, 8.206, 4.541], [5.56, 5.964, 0.204], [0.875, 7.161, 8.664], [0.43, 9.816, 2.207], [1.077, 3.886, 11.411], [7.151, 8.276, 3.698], [1.798, 11.721, 2.126], [1.624, 10.26, 7.64], [10.734, 2.482, 0.099], [12.047, 0.344, 3.42], [7.154, 2.752, 0.109], [8.657, 6.561, 6.1], [8.632, 12.968, 11.795], [6.935, 9.379, 11.81], [4.876, 2.28, 6.564], [7.702, 0.508, 8.373], [12.537, 10.347, 4.07], [5.372, 9.795, 6.216], [4.162, 12.291, 9.23], [3.032, 12.101, 7.214], [9.854, 5.028, 7.405], [10.517, 6.288, 9.281], [2.015, 6.342, 1.116], [5.389, 12.775, 3.774], [8.413, 8.898, 0.154], [13.301, 4.129, 2.738], [6.784, 12.536, 5.605], [12.249, 3.063, 6.432], [8.376, 8.881, 10.022], [9.49, 3.345, 3.501], [10.112, 5.918, 1.349], [10.992, 4.449, 10.66], [6.666, 3.501, 5.723], [3.639, 9.545, 12.977], [9.36, 10.67, 6.942], [5.357, 12.702, 0.657], [7.753, 10.694, 8.669], [11.944, 7.371, 1.748], [1.198, 1.694, 0.568], [5.142, 6.154, 6.392], [2.24, 4.89, 5.792], [11.854, 1.235, 10.199], [6.906, 6.974, 7.661], [12.741, 5.298, 11.992], [9.448, 1.453, 7.113], [5.429, 9.194, 2.339], [11.453, 10.801, 9.959], [4.618, 8.458, 9.547], [11.231, 9.652, 7.945], [4.489, 0.175, 12.086], [8.873, 9.77, 3.358], [8.007, 1.468, 10.477]]}}, "structure_relaxed_by_dft": {"cubic_cell_side_angstrom": 13.418, "positions_angstrom": {"Ga": [[0.605, 1.298, 6.452], [0.259, 1.745, 2.692], [0.359, 4.719, 4.743], [3.6, 2.711, 4.693], [10.293, 1.461, 2.146], [11.062, 0.688, 12.09], [7.368, 0.436, 0.138]], "Sb": [[4.974, 3.245, 12.638], [4.405, 5.499, 2.421], [10.505, 8.158, 4.525], [3.137, 6.671, 12.5], [1.254, 12.51, 0.127], [3.198, 8.575, 7.794], [3.598, 9.973, 3.794], [13.181, 12.883, 9.363], [1.239, 4.208, 8.278], [2.744, 10.18, 11.219], [7.257, 1.742, 3.872]], "Se": [[8.472, 13.18, 2.145], [1.922, 1.011, 4.412], [0.863, 8.333, 11.025], [4.896, 2.814, 2.621], [12.21, 12.113, 12.903], [10.899, 8.67, 12.783], [2.182, 1.786, 8.218], [12.728, 12.793, 6.82], [3.884, 4.912, 9.494], [5.351, 3.1, 9.999], [13.175, 6.975, 5.548], [1.755, 8.293, 5.313], [5.619, 5.827, 13.332], [0.842, 7.786, 8.746], [13.261, 9.649, 2.422], [0.732, 3.56, 10.781], [6.926, 7.803, 3.287], [1.33, 11.441, 2.75], [2.347, 11.058, 8.17], [10.804, 2.529, 0.092], [11.982, 0.196, 3.191], [7.433, 2.807, 13.223], [8.238, 6.885, 6.805], [8.712, 13.081, 11.613], [7.484, 9.332, 11.847], [4.884, 2.249, 6.728], [7.551, 0.412, 8.296], [11.652, 10.427, 4.011], [5.586, 9.307, 5.835], [5.324, 12.202, 10.288], [4.347, 12.327, 8.191], [9.928, 5.247, 7.16], [11.117, 6.158, 8.931], [2.157, 5.435, 1.235], [4.567, 12.386, 4.374], [9.225, 10.292, 13.122], [12.913, 3.97, 2.709], [6.58, 11.226, 4.951], [12.705, 3.351, 6.501], [8.588, 8.869, 9.849], [9.249, 3.228, 3.495], [10.185, 6.855, 0.637], [10.623, 4.793, 10.856], [6.912, 3.348, 6.196], [2.829, 9.031, 0.2], [9.595, 11.044, 7.016], [5.202, 12.757, 0.278], [7.632, 10.303, 8.242], [11.574, 6.877, 2.504], [1.488, 1.548, 0.603], [4.814, 5.769, 7.509], [2.765, 4.917, 4.989], [11.414, 1.249, 9.807], [6.719, 6.788, 8.565], [12.742, 5.181, 11.722], [8.654, 1.626, 6.691], [5.26, 8.792, 1.944], [11.749, 10.72, 9.931], [4.489, 8.552, 10.228], [11.342, 9.746, 7.844], [4.239, 0.357, 11.828], [8.617, 9.403, 3.162], [7.904, 1.583, 10.36]]}}, "run_times": ["a learned potential's quench at 0.5 K/ps in LAMMPS, 4 melts to a run, 4 runs (400 atoms): 4,687 to 5,397 s each on 4 vCPUs (AMD EPYC, Intel Xeon).", "a learned potential's quench of 6 small cells in LAMMPS (81 atoms): 235 s on 4 vCPUs (AMD EPYC).", "r²SCAN-D3 relaxation, 6 runs (81 to 82 atoms): 291 to 817 s each on 16 vCPUs (Intel Xeon).", "r²SCAN-D3 single point, 6 runs (81 to 82 atoms): 10 to 23 s each on 16 vCPUs (Intel Xeon).", "HSE06 single point, 6 runs (81 to 82 atoms): 53 to 77 s each on 16 vCPUs (Intel Xeon)."]}